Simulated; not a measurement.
{"formula": "Cu2VO5", "space_group": "Pnnm", "property": "magnetic ordering temperature, exchange couplings and magnons", "method": {"name": "r²SCAN linear response, with a classical Monte Carlo", "program": "The DFT code and UppASD 6.0.2"}, "notes": ["The spins are turned slightly, with all the electrons free to relax, and the energy is mapped on E = −Σ J e·e over pairs of unit vectors, so a positive J favours parallel spins.", "The magnons are from linear spin-wave theory without anisotropy.", "The Curie–Weiss temperature is much rougher than an ordering temperature, and can have the wrong sign where couplings compete.", "A coupling's neighbours are the number of such pairs that an atom of its first site has, on average.", "With the same couplings, quantum spins S would have mean-field and Curie–Weiss temperatures (S + 1)/S times as large as these classical ones.", "An element's sites are numbered as they come in the structure.", "The remaining notes are on the crystal's structure and ground state.", "r²SCAN can choose the wrong magnetic order, or give one to a crystal that really has none."], "caution": "Some of these results are doubtful; see the notes after them.", "structure": {"cell": {"a": 8.072, "b": 9.13, "c": 5.629}, "sites": [["Cu", "4e", 0, 0, 0.248], ["Cu", "4g", 0.3557, 0.1005, 0], ["V", "4g", 0.2685, 0.7449, 0], ["O", "4g", 0.1259, 0.07, 0], ["O", "4g", 0.3705, 0.5712, 0], ["O", "4g", 0.4069, 0.8947, 0], ["O", "8h", 0.1501, 0.7548, 0.2415]], "relaxed_in": "r²SCAN", "starting_structure": "a calculated one from the Alexandria database"}, "values": {"neel_temperature_K": 41, "mean_field_temperature_K": 135, "curie_weiss_temperature_K": -90, "model_keeps_the_order": true, "magnon_bandwidth_meV": 94, "fastest_magnon_speed_km_per_s": 49, "slowest_magnon_speed_km_per_s": 12, "mean_spins_with_what_they_induce_μB": {"Cu2": 0.69}, "chief_couplings": [{"pair": "Cu2–Cu2", "distance_Å": 2.97, "neighbours": 1, "spins": "opposed", "J_meV": -3.0}, {"pair": "Cu2–Cu2", "distance_Å": 5.63, "neighbours": 2, "spins": "parallel", "J_meV": 0.7}, {"pair": "Cu2–Cu2", "distance_Å": 5.63, "neighbours": 8, "spins": "half opposed", "J_meV": 0.2}, {"pair": "Cu2–Cu2", "distance_Å": 6.03, "neighbours": 1, "spins": "opposed", "J_meV": -25.8}, {"pair": "Cu2–Cu2", "distance_Å": 8.07, "neighbours": 2, "spins": "parallel", "J_meV": 1.8}, {"pair": "Cu2–Cu2", "distance_Å": 8.07, "neighbours": 4, "spins": "opposed", "J_meV": -0.1}]}, "ground_state": {"method": "r²SCAN", "program": "dft", "energy_above_hull_meV_per_atom": 53, "magnetic_order": "antiferromagnetic"}, "notes_on_the_results": {"notes": ["In this calculation it is an insulator, with a gap of 0.42 eV. That is judged on a k-mesh, between whose points so narrow a gap may close.", "All of one atom's couplings add up to: Cu2 +35.0 meV. In such a sum each counts as positive where it favours this order. The model fades them out between 7 and 14 Å, and each sum is of the faded ones, though the chief couplings are given whole. In the model, parallel spins lie 29 meV per spin above this order, with the structure held.", "In the model this order is stable against every small turn, so no spiral, canting or other order lies lower.", "The response is on a k-mesh of 64 points, with a smearing of 0.05 eV.", "On Cu, r²SCAN's magnons are probably too high, as Sr₂CuO₂Cl₂'s are by nearly half.", "The remaining notes are on the crystal's structure and ground state.", "Without a U, the gap in r²SCAN of a compound with moments on an open d shell can be several times too narrow."]}, "run_times": {"this_property": ["r²SCAN single point (32 atoms, 54 k-points, spin-polarised, light settings): 24 s on 16 vCPUs (AMD EPYC).", "r²SCAN single point with exchange couplings (32 atoms, 64 k-points, spin-polarised): 11 min on 16 vCPUs (Intel Xeon).", "UppASD, classical Heisenberg Monte Carlo temperature scan with the model's ground state and spin waves (4 spins and 230 couplings per cell, supercells of some thousands of spins): 2.2 min on 2 vCPUs (AMD EPYC).", "Together these used 3.1 vCPU-hours."]}}